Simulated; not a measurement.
{"material": "amorphous B₀.₉Si₀.₁O₀.₃₄N₀.₈ on 4H-SiC", "family": "amorphous insulators on GaN and silicon carbide", "design": {"channel": "4H-SiC", "host": "B", "guest": "Si", "share": 0.1, "nitrogen": 0.7}, "what": "one periodic stack of amorphous B₀.₉Si₀.₁O₀.₃₄N₀.₈ and 4H-SiC(0001), with two interfaces", "formula": "B61C120H24N61O26Si127", "method": "Quenched from the melt with the learned potential PET-MAD, and partly relaxed in r²SCAN with the channel's inner planes held. The barriers use this stack's line-up, HSE06 edges for the channel, and dielectric-dependent PBE0 edges for the vibrating glass. The channel is two mirrored halves, whose backs are capped with hydrogen and face each other across a gap.", "check_against_measurements": {"summary": "Barriers for holes were compared with 18 photoemission values from three groups, mostly of simple oxides on GaN. A change of insulator within one group's values was 0.63 eV off, against 1.03 eV for predicting no change, but among the metal oxides alone it was hardly better than predicting no change. Barriers for electrons failed the same check (1.6 eV off, no better than no change), and oxynitrides, the interface's own dipole and the other properties are unchecked.", "properties": {"barrier for holes": {"bar": "missed, with an error in a change of 0.63 eV, where 0.5 was allowed and predicting no change gives 1.03", "least_change_taken_as_resolved": "0.65 eV"}}, "failed": {"barrier for electrons": "an error in a change of 1.63 eV, against a bar of 0.50 and 1.60 for predicting no change"}}, "known_limit": "Against 12 measured cases on GaN and SiC, ten of this method's conduction edges were within about 0.8 eV, as often high as low. MgO's was about 3 eV too low, and that of an oxide of Al and Ti 1.5 eV too high. So a change in the barrier for electrons between insulators was no better than predicting none.", "caveats": ["By our own rule, a cell is partly crystallised if its cations' strongest Bragg peak is over half a perfect crystal's. Glassy ones have 0.15 to 0.4 of it, and some lie between.", "The hybrid's gaps of these glasses can miss those of real films by about 2 eV either way. Silica's is 9.9 eV against a measured 8.9 (Afanas'ev and Stesmans, 2000), and MgO's barriers on GaN are 2.3 eV for holes and 0.1 for electrons, against a measured 1.2 and 2.8 (Supardan and colleagues, 2019)."], "quench_ps": 13.8, "partly_crystallised": false, "strongest_bragg_peak_of_the_cations": 0.112, "barriers_ev": {"electrons": null, "holes": null}, "r2scan_gap_at_one_k_point_ev": 0.014, "largest_force_left_ev_angstrom": 0.866, "structure_from_learned_potential": {"lattice_angstrom": [[9.228, 5.328, 0.0], [-9.228, 5.328, 0.0], [0.0, 0.0, 48.73]], "sites_fractional": [["Si", 0.0002, 0.502, 0.5621], ["Si", 0.1658, 0.8403, 0.5641], ["Si", 0.9983, 0.9958, 0.5661], ["Si", 0.1701, 0.3351, 0.5595], ["Si", 0.3341, 0.6682, 0.5604], ["Si", 0.3397, 0.1686, 0.5619], ["Si", 0.4914, 0.4913, 0.5629], ["Si", 0.6646, 0.8359, 0.5622], ["Si", 0.4982, 0.9989, 0.5625], ["Si", 0.6715, 0.3487, 0.5644], ["Si", 0.8346, 0.6696, 0.5618], ["Si", 0.8407, 0.1689, 0.56], ["C", 0.1667, 0.6712, 0.5508], ["C", 0.3342, 0.0007, 0.5492], ["C", 0.1676, 0.1647, 0.5507], ["C", 0.3349, 0.5023, 0.5479], ["C", 0.5005, 0.836, 0.5481], ["C", 0.5036, 0.3355, 0.549], ["C", 0.6625, 0.6646, 0.551], ["C", 0.8344, 0.9977, 0.5497], ["C", 0.6682, 0.1725, 0.5526], ["C", 0.8361, 0.5039, 0.5493], ["C", 0.9998, 0.8341, 0.5498], ["C", 0.0034, 0.3377, 0.547], ["Si", 0.1663, 0.6678, 0.5112], ["Si", 0.3331, 0.9996, 0.5108], ["Si", 0.1661, 0.1652, 0.5113], ["Si", 0.3341, 0.5005, 0.5099], ["Si", 0.5001, 0.834, 0.5101], ["Si", 0.501, 0.334, 0.5106], ["Si", 0.6654, 0.6661, 0.5113], ["Si", 0.8341, 0.999, 0.511], ["Si", 0.6663, 0.1682, 0.5116], ["Si", 0.8337, 0.5003, 0.5107], ["Si", 0.0002, 0.8337, 0.5111], ["Si", 0.0008, 0.3344, 0.5096], ["C", 0.1667, 0.5, 0.4979], ["C", 0.3333, 0.8333, 0.4979], ["C", 0.1667, 1.0, 0.4979], ["C", 0.3333, 0.3333, 0.4979], ["C", 0.5, 0.6667, 0.4979], ["C", 0.5, 0.1667, 0.4979], ["C", 0.6667, 0.5, 0.4979], ["C", 0.8333, 0.8333, 0.4979], ["C", 0.6667, 1.0, 0.4979], ["C", 0.8333, 0.3333, 0.4979], ["C", 0.0, 0.6667, 0.4979], ["C", 0.0, 0.1667, 0.4979], ["Si", 0.1667, 0.5, 0.459], ["Si", 0.3333, 0.8333, 0.459], ["Si", 0.1667, 1.0, 0.459], ["Si", 0.3333, 0.3333, 0.459], ["Si", 0.5, 0.6667, 0.459], ["Si", 0.5, 0.1667, 0.459], ["Si", 0.6667, 0.5, 0.459], ["Si", 0.8333, 0.8333, 0.459], ["Si", 0.6667, 1.0, 0.459], ["Si", 0.8333, 0.3333, 0.459], ["Si", 0.0, 0.6667, 0.459], ["Si", 0.0, 0.1667, 0.459], ["C", 0.1667, 0.6667, 0.4461], ["C", 0.3333, 0.0, 0.4461], ["C", 0.1667, 0.1667, 0.4461], ["C", 0.3333, 0.5, 0.4461], ["C", 0.5, 0.8333, 0.4461], ["C", 0.5, 0.3333, 0.4461], ["C", 0.6667, 0.6667, 0.4461], ["C", 0.8333, 0.0, 0.4461], ["C", 0.6667, 0.1667, 0.4461], ["C", 0.8333, 0.5, 0.4461], ["C", 0.0, 0.8333, 0.4461], ["C", 0.0, 0.3333, 0.4461], ["Si", 0.1667, 0.6667, 0.4073], ["Si", 0.3333, 0.0, 0.4073], ["Si", 0.1667, 0.1667, 0.4073], ["Si", 0.3333, 0.5, 0.4073], ["Si", 0.5, 0.8333, 0.4073], ["Si", 0.5, 0.3333, 0.4073], ["Si", 0.6667, 0.6667, 0.4073], ["Si", 0.8333, 0.0, 0.4073], ["Si", 0.6667, 0.1667, 0.4073], ["Si", 0.8333, 0.5, 0.4073], ["Si", 0.0, 0.8333, 0.4073], ["Si", 0.0, 0.3333, 0.4073], ["C", 1.0, 0.5, 0.3946], ["C", 0.1667, 0.8333, 0.3946], ["C", 0.0, 0.0, 0.3946], ["C", 0.1667, 0.3333, 0.3946], ["C", 0.3333, 0.6667, 0.3946], ["C", 0.3333, 0.1667, 0.3946], ["C", 0.5, 0.5, 0.3946], ["C", 0.6667, 0.8333, 0.3946], ["C", 0.5, 1.0, 0.3946], ["C", 0.6667, 0.3333, 0.3946], ["C", 0.8333, 0.6667, 0.3946], ["C", 0.8333, 0.1667, 0.3946], ["Si", 1.0, 0.5, 0.3557], ["Si", 0.1667, 0.8333, 0.3557], ["Si", 0.0, 0.0, 0.3557], ["Si", 0.1667, 0.3333, 0.3557], ["Si", 0.3333, 0.6667, 0.3557], ["Si", 0.3333, 0.1667, 0.3557], ["Si", 0.5, 0.5, 0.3557], ["Si", 0.6667, 0.8333, 0.3557], ["Si", 0.5, 1.0, 0.3557], ["Si", 0.6667, 0.3333, 0.3557], ["Si", 0.8333, 0.6667, 0.3557], ["Si", 0.8333, 0.1667, 0.3557], ["C", 0.1667, 0.6667, 0.3427], ["C", 0.3333, 0.0, 0.3427], ["C", 0.1667, 0.1667, 0.3427], ["C", 0.3333, 0.5, 0.3427], ["C", 0.5, 0.8333, 0.3427], ["C", 0.5, 0.3333, 0.3427], ["C", 0.6667, 0.6667, 0.3427], ["C", 0.8333, 0.0, 0.3427], ["C", 0.6667, 0.1667, 0.3427], ["C", 0.8333, 0.5, 0.3427], ["C", 0.0, 0.8333, 0.3427], ["C", 0.0, 0.3333, 0.3427], ["H", 0.1667, 0.6667, 0.3208], ["H", 0.3333, 0.0, 0.3208], ["H", 0.1667, 0.1667, 0.3208], ["H", 0.3333, 0.5, 0.3208], ["H", 0.5, 0.8333, 0.3208], ["H", 0.5, 0.3333, 0.3208], ["H", 0.6667, 0.6667, 0.3208], ["H", 0.8333, 0.0, 0.3208], ["H", 0.6667, 0.1667, 0.3208], ["H", 0.8333, 0.5, 0.3208], ["H", 0.0, 0.8333, 0.3208], ["H", 0.0, 0.3333, 0.3208], ["Si", 0.9864, 0.4879, 0.9997], ["Si", 0.1465, 0.8193, 0.0005], ["Si", 0.0032, 0.0012, 0.0018], ["Si", 0.1682, 0.3346, 0.9997], ["Si", 0.3206, 0.6744, 0.9985], ["Si", 0.3327, 0.1704, 0.0014], ["Si", 0.5123, 0.5311, 0.9984], ["Si", 0.648, 0.8127, 0.001], ["Si", 0.4894, 0.0085, 0.9982], ["Si", 0.6715, 0.3455, 0.9975], ["Si", 0.8282, 0.6741, 0.0024], ["Si", 0.8312, 0.1583, 0.9971], ["C", 0.155, 0.6589, 0.0137], ["C", 0.3225, 0.9961, 0.0131], ["C", 0.168, 0.1714, 0.0145], ["C", 0.3328, 0.5093, 0.0102], ["C", 0.4921, 0.8383, 0.0108], ["C", 0.5019, 0.3437, 0.0101], ["C", 0.6674, 0.6679, 0.0177], ["C", 0.826, 0.9909, 0.0118], ["C", 0.6661, 0.1701, 0.0098], ["C", 0.8319, 0.5052, 0.0134], ["C", 0.9971, 0.8356, 0.0148], ["C", 0.9969, 0.3261, 0.0121], ["Si", 0.1646, 0.6649, 0.0518], ["Si", 0.3312, 0.9987, 0.0516], ["Si", 0.1669, 0.1676, 0.0524], ["Si", 0.3334, 0.5019, 0.0507], ["Si", 0.4987, 0.8349, 0.0509], ["Si", 0.5014, 0.3367, 0.0505], ["Si", 0.667, 0.6663, 0.0541], ["Si", 0.8315, 0.9979, 0.0511], ["Si", 0.6671, 0.1675, 0.0502], ["Si", 0.8331, 0.5008, 0.0516], ["Si", 0.9999, 0.8339, 0.0526], ["Si", 0.9993, 0.3314, 0.0511], ["C", 0.1667, 0.5, 0.0645], ["C", 0.3333, 0.8333, 0.0645], ["C", 0.1667, 1.0, 0.0645], ["C", 0.3333, 0.3333, 0.0645], ["C", 0.5, 0.6667, 0.0645], ["C", 0.5, 0.1667, 0.0645], ["C", 0.6667, 0.5, 0.0645], ["C", 0.8333, 0.8333, 0.0645], ["C", 0.6667, 1.0, 0.0645], ["C", 0.8333, 0.3333, 0.0645], ["C", 0.0, 0.6667, 0.0645], ["C", 0.0, 0.1667, 0.0645], ["Si", 0.1667, 0.5, 0.1033], ["Si", 0.3333, 0.8333, 0.1033], ["Si", 0.1667, 1.0, 0.1033], ["Si", 0.3333, 0.3333, 0.1033], ["Si", 0.5, 0.6667, 0.1033], ["Si", 0.5, 0.1667, 0.1033], ["Si", 0.6667, 0.5, 0.1033], ["Si", 0.8333, 0.8333, 0.1033], ["Si", 0.6667, 1.0, 0.1033], ["Si", 0.8333, 0.3333, 0.1033], ["Si", 0.0, 0.6667, 0.1033], ["Si", 0.0, 0.1667, 0.1033], ["C", 0.1667, 0.6667, 0.1163], ["C", 0.3333, 0.0, 0.1163], ["C", 0.1667, 0.1667, 0.1163], ["C", 0.3333, 0.5, 0.1163], ["C", 0.5, 0.8333, 0.1163], ["C", 0.5, 0.3333, 0.1163], ["C", 0.6667, 0.6667, 0.1163], ["C", 0.8333, 0.0, 0.1163], ["C", 0.6667, 0.1667, 0.1163], ["C", 0.8333, 0.5, 0.1163], ["C", 0.0, 0.8333, 0.1163], ["C", 0.0, 0.3333, 0.1163], ["Si", 0.1667, 0.6667, 0.155], ["Si", 0.3333, 0.0, 0.155], ["Si", 0.1667, 0.1667, 0.155], ["Si", 0.3333, 0.5, 0.155], ["Si", 0.5, 0.8333, 0.155], ["Si", 0.5, 0.3333, 0.155], ["Si", 0.6667, 0.6667, 0.155], ["Si", 0.8333, 0.0, 0.155], ["Si", 0.6667, 0.1667, 0.155], ["Si", 0.8333, 0.5, 0.155], ["Si", 0.0, 0.8333, 0.155], ["Si", 0.0, 0.3333, 0.155], ["C", 1.0, 0.5, 0.1678], ["C", 0.1667, 0.8333, 0.1678], ["C", 0.0, 0.0, 0.1678], ["C", 0.1667, 0.3333, 0.1678], ["C", 0.3333, 0.6667, 0.1678], ["C", 0.3333, 0.1667, 0.1678], ["C", 0.5, 0.5, 0.1678], ["C", 0.6667, 0.8333, 0.1678], ["C", 0.5, 1.0, 0.1678], ["C", 0.6667, 0.3333, 0.1678], ["C", 0.8333, 0.6667, 0.1678], ["C", 0.8333, 0.1667, 0.1678], ["Si", 1.0, 0.5, 0.2067], ["Si", 0.1667, 0.8333, 0.2067], ["Si", 0.0, 0.0, 0.2067], ["Si", 0.1667, 0.3333, 0.2067], ["Si", 0.3333, 0.6667, 0.2067], ["Si", 0.3333, 0.1667, 0.2067], ["Si", 0.5, 0.5, 0.2067], ["Si", 0.6667, 0.8333, 0.2067], ["Si", 0.5, 1.0, 0.2067], ["Si", 0.6667, 0.3333, 0.2067], ["Si", 0.8333, 0.6667, 0.2067], ["Si", 0.8333, 0.1667, 0.2067], ["C", 0.1667, 0.6667, 0.2196], ["C", 0.3333, 0.0, 0.2196], ["C", 0.1667, 0.1667, 0.2196], ["C", 0.3333, 0.5, 0.2196], ["C", 0.5, 0.8333, 0.2196], ["C", 0.5, 0.3333, 0.2196], ["C", 0.6667, 0.6667, 0.2196], ["C", 0.8333, 0.0, 0.2196], ["C", 0.6667, 0.1667, 0.2196], ["C", 0.8333, 0.5, 0.2196], ["C", 0.0, 0.8333, 0.2196], ["C", 0.0, 0.3333, 0.2196], ["H", 0.1667, 0.6667, 0.2416], ["H", 0.3333, 0.0, 0.2416], ["H", 0.1667, 0.1667, 0.2416], ["H", 0.3333, 0.5, 0.2416], ["H", 0.5, 0.8333, 0.2416], ["H", 0.5, 0.3333, 0.2416], ["H", 0.6667, 0.6667, 0.2416], ["H", 0.8333, 0.0, 0.2416], ["H", 0.6667, 0.1667, 0.2416], ["H", 0.8333, 0.5, 0.2416], ["H", 0.0, 0.8333, 0.2416], ["H", 0.0, 0.3333, 0.2416], ["N", 0.1666, 0.3658, 0.5945], ["N", 0.6645, 0.4631, 0.7044], ["B", 0.1223, 0.3748, 0.6889], ["N", 0.306, 0.152, 0.9661], ["N", 0.5831, 0.4038, 0.8045], ["N", 0.525, 0.2033, 0.6816], ["B", 0.0251, 0.3454, 0.5954], ["B", 0.0185, 0.7844, 0.7514], ["O", 0.0456, 0.3457, 0.8701], ["B", 0.1715, 0.3895, 0.9431], ["Si", 0.2614, 0.8619, 0.7142], ["B", 0.722, 0.5306, 0.8084], ["N", 0.6612, 0.4375, 0.7556], ["N", 0.0939, 0.5671, 0.8284], ["N", 0.3892, 0.4761, 0.8173], ["O", 0.9524, 0.4433, 0.9676], ["O", 0.0517, 0.261, 0.6718], ["B", 0.4899, 0.0814, 0.6969], ["N", 0.4218, 0.2275, 0.7704], ["B", 0.7297, 0.7713, 0.8199], ["O", 0.8261, 0.6592, 0.5956], ["Si", 0.0139, 0.4704, 0.8599], ["N", 0.1787, 0.0425, 0.7892], ["B", 0.7294, 0.2479, 0.8491], ["N", 0.092, 0.7582, 0.9663], ["N", 0.848, 0.5462, 0.7937], ["B", 0.2035, 0.9599, 0.6619], ["N", 0.8994, 0.1982, 0.5928], ["N", 0.3601, 0.756, 0.8128], ["O", 0.2907, 0.6978, 0.9656], ["B", 0.7046, 0.8896, 0.622], ["B", 0.8777, 0.5247, 0.6644], ["B", 0.0653, 0.909, 0.6128], ["B", 0.7375, 0.0179, 0.9427], ["O", 0.7399, 0.1218, 0.6741], ["N", 0.5501, 0.7971, 0.8985], ["N", 0.829, 0.7126, 0.9676], ["N", 0.7901, 0.3807, 0.6745], ["O", 0.7833, 0.0381, 0.6305], ["B", 0.0827, 0.2517, 0.8589], ["B", 0.2409, 0.3528, 0.8158], ["B", 0.8126, 0.5306, 0.7629], ["N", 0.1943, 0.7228, 0.9221], ["N", 0.1658, 0.8187, 0.745], ["B", 0.4427, 0.1862, 0.6567], ["N", 0.4605, 0.3098, 0.641], ["O", 0.77, 0.1598, 0.8637], ["N", 0.6758, 0.5679, 0.6359], ["B", 0.1106, 0.7252, 0.8959], ["O", 0.6962, 0.3761, 0.965], ["N", 0.0676, 0.5812, 0.8869], ["N", 0.6662, 0.0478, 0.9218], ["O", 0.1394, 0.3117, 0.7954], ["O", 0.8918, 0.5753, 0.937], ["Si", 0.7966, 0.004, 0.8137], ["B", 0.6584, 0.3545, 0.6891], ["B", 0.2299, 0.6624, 0.8209], ["N", 0.862, 0.2914, 0.6355], ["O", 0.5952, 0.2059, 0.8977], ["B", 0.1993, 0.0192, 0.8184], ["N", 0.4418, 0.4429, 0.5979], ["B", 0.8339, 0.0966, 0.8503], ["N", 0.5778, 0.6807, 0.9718], ["B", 0.8438, 0.1746, 0.619], ["B", 0.3482, 0.465, 0.8484], ["N", 0.8435, 0.1237, 0.9626], ["N", 0.1217, 0.9754, 0.8439], ["N", 0.3377, 0.037, 0.6465], ["B", 0.3489, 0.0548, 0.9535], ["B", 0.4707, 0.085, 0.889], ["O", 0.0594, 0.4085, 0.7106], ["B", 0.5429, 0.4605, 0.6494], ["O", 0.9024, 0.6596, 0.6759], ["N", 0.4418, 0.9644, 0.7117], ["B", 0.6896, 0.1958, 0.917], ["N", 0.675, 0.6218, 0.8219], ["N", 0.937, 0.6266, 0.7461], ["N", 0.6308, 0.8443, 0.5968], ["O", 0.8952, 0.1131, 0.7889], ["N", 0.4057, 0.5633, 0.8685], ["B", 0.1743, 0.1607, 0.9624], ["N", 0.0687, 0.8837, 0.6454], ["B", 0.9761, 0.78, 0.6627], ["B", 0.2857, 0.8937, 0.9104], ["B", 0.7209, 0.7521, 0.9587], ["O", 0.2792, 0.9899, 0.9304], ["Si", 0.3398, 0.0039, 0.6113], ["B", 0.5293, 0.497, 0.8148], ["N", 0.1635, 0.465, 0.9235], ["N", 0.7705, 0.8974, 0.947], ["N", 0.2095, 0.095, 0.7385], ["B", 0.336, 0.13, 0.7908], ["B", 0.1209, 0.0111, 0.762], ["O", 0.6789, 0.4031, 0.598], ["N", 0.2638, 0.5079, 0.6878], ["N", 0.3757, 0.1711, 0.5969], ["B", 0.0383, 0.1309, 0.6818], ["N", 0.9912, 0.9681, 0.6004], ["B", 0.8974, 0.0212, 0.9581], ["N", 0.3575, 0.0919, 0.8177], ["N", 0.0332, 0.033, 0.9661], ["O", 0.9508, 0.5498, 0.6401], ["O", 0.5959, 0.1959, 0.8388], ["B", 0.1905, 0.7225, 0.9523], ["O", 0.4349, 0.3262, 0.7267], ["O", 0.29, 0.5061, 0.6401], ["B", 0.9316, 0.4379, 0.6236], ["N", 0.9717, 0.0992, 0.857], ["O", 0.169, 0.16, 0.6931], ["B", 0.8316, 0.4258, 0.9485], ["B", 0.4262, 0.3056, 0.6115], ["B", 0.5579, 0.3523, 0.7769], ["O", 0.9835, 0.8863, 0.7578], ["N", 0.3609, 0.6732, 0.5961], ["B", 0.7977, 0.2604, 0.6625], ["B", 0.0804, 0.6711, 0.7343], ["B", 0.3533, 0.218, 0.7445], ["Si", 0.9258, 0.4658, 0.8109], ["N", 0.3736, 0.0878, 0.8673], ["B", 0.9934, 0.259, 0.7916], ["N", 0.4649, 0.9546, 0.5984], ["Si", 0.3233, 0.5038, 0.608], ["B", 0.4798, 0.8225, 0.5996], ["B", 0.6297, 0.6666, 0.6499], ["N", 0.1691, 0.869, 0.8879], ["O", 0.9408, 0.353, 0.7906], ["N", 0.172, 0.8743, 0.5996], ["N", 0.2181, 0.3175, 0.8446], ["N", 0.6768, 0.819, 0.648], ["B", 0.5871, 0.4142, 0.7283], ["N", 0.1671, 0.6703, 0.7111], ["N", 0.5049, 0.5559, 0.6643], ["B", 0.5491, 0.9219, 0.9068], ["N", 0.1894, 0.9467, 0.693], ["N", 0.868, 0.8954, 0.8247], ["N", 0.9946, 0.4652, 0.597], ["B", 0.4949, 0.7853, 0.8109], ["N", 0.4307, 0.946, 0.8995], ["B", 0.3574, 0.5306, 0.6651], ["B", 0.9394, 0.6874, 0.955], ["B", 0.4466, 0.132, 0.8413], ["B", 0.2174, 0.9773, 0.8668], ["B", 0.9873, 0.9812, 0.8432], ["B", 0.477, 0.6803, 0.8839], ["B", 0.1771, 0.5482, 0.7045], ["B", 0.7259, 0.5421, 0.61], ["O", 0.7993, 0.3187, 0.9275], ["Si", 0.778, 0.9913, 0.6654], ["O", 0.4529, 0.0273, 0.9656], ["N", 0.9147, 0.9949, 0.6807], ["N", 0.1836, 0.3079, 0.9636], ["N", 0.8489, 0.3924, 0.8426], ["B", 0.1484, 0.5722, 0.911], ["N", 0.6366, 0.8323, 0.8083], ["B", 0.1829, 0.0611, 0.7084]]}, "structure_after_r2scan": {"lattice_angstrom": [[9.228, 5.328, 0.0], [-9.228, 5.328, 0.0], [0.0, 0.0, 48.73]], "sites_fractional": [["Si", 0.9996, 0.501, 0.5624], ["Si", 0.1647, 0.8378, 0.5636], ["Si", 0.9957, 0.9905, 0.5663], ["Si", 0.1696, 0.332, 0.5597], ["Si", 0.3345, 0.6657, 0.5606], ["Si", 0.3385, 0.1651, 0.5617], ["Si", 0.4912, 0.4876, 0.5629], ["Si", 0.6653, 0.8341, 0.5619], ["Si", 0.4978, 0.9955, 0.5622], ["Si", 0.6708, 0.3433, 0.5638], ["Si", 0.8338, 0.6656, 0.5616], ["Si", 0.8395, 0.165, 0.5606], ["C", 0.1667, 0.669, 0.5509], ["C", 0.3338, 0.998, 0.5489], ["C", 0.1662, 0.1612, 0.5509], ["C", 0.3346, 0.4993, 0.5479], ["C", 0.5004, 0.8332, 0.5479], ["C", 0.5028, 0.3322, 0.5488], ["C", 0.6625, 0.6623, 0.5512], ["C", 0.8344, 0.9958, 0.5495], ["C", 0.668, 0.1691, 0.5524], ["C", 0.8354, 0.5007, 0.549], ["C", 0.9983, 0.8308, 0.5495], ["C", 0.0021, 0.3352, 0.5475], ["Si", 0.1662, 0.6673, 0.5112], ["Si", 0.3331, 0.9992, 0.5106], ["Si", 0.1657, 0.1645, 0.5114], ["Si", 0.3341, 0.5001, 0.5099], ["Si", 0.5, 0.8335, 0.51], ["Si", 0.5009, 0.3335, 0.5105], ["Si", 0.6653, 0.6656, 0.5113], ["Si", 0.8341, 0.9988, 0.5109], ["Si", 0.6664, 0.1674, 0.5115], ["Si", 0.8339, 0.4998, 0.5105], ["Si", 0.9999, 0.8332, 0.511], ["Si", 0.0006, 0.3342, 0.5098], ["C", 0.1667, 0.5, 0.4979], ["C", 0.3333, 0.8333, 0.4979], ["C", 0.1667, 1.0, 0.4979], ["C", 0.3333, 0.3333, 0.4979], ["C", 0.5, 0.6667, 0.4979], ["C", 0.5, 0.1667, 0.4979], ["C", 0.6667, 0.5, 0.4979], ["C", 0.8333, 0.8333, 0.4979], ["C", 0.6667, 1.0, 0.4979], ["C", 0.8333, 0.3333, 0.4979], ["C", 0.0, 0.6667, 0.4979], ["C", 0.0, 0.1667, 0.4979], ["Si", 0.1667, 0.5, 0.459], ["Si", 0.3333, 0.8333, 0.459], ["Si", 0.1667, 1.0, 0.459], ["Si", 0.3333, 0.3333, 0.459], ["Si", 0.5, 0.6667, 0.459], ["Si", 0.5, 0.1667, 0.459], ["Si", 0.6667, 0.5, 0.459], ["Si", 0.8333, 0.8333, 0.459], ["Si", 0.6667, 1.0, 0.459], ["Si", 0.8333, 0.3333, 0.459], ["Si", 0.0, 0.6667, 0.459], ["Si", 0.0, 0.1667, 0.459], ["C", 0.1667, 0.6667, 0.4461], ["C", 0.3333, 0.0, 0.4461], ["C", 0.1667, 0.1667, 0.4461], ["C", 0.3333, 0.5, 0.4461], ["C", 0.5, 0.8333, 0.4461], ["C", 0.5, 0.3333, 0.4461], ["C", 0.6667, 0.6667, 0.4461], ["C", 0.8333, 0.0, 0.4461], ["C", 0.6667, 0.1667, 0.4461], ["C", 0.8333, 0.5, 0.4461], ["C", 0.0, 0.8333, 0.4461], ["C", 0.0, 0.3333, 0.4461], ["Si", 0.1667, 0.6667, 0.4073], ["Si", 0.3333, 0.0, 0.4073], ["Si", 0.1667, 0.1667, 0.4073], ["Si", 0.3333, 0.5, 0.4073], ["Si", 0.5, 0.8333, 0.4073], ["Si", 0.5, 0.3333, 0.4073], ["Si", 0.6667, 0.6667, 0.4073], ["Si", 0.8333, 0.0, 0.4073], ["Si", 0.6667, 0.1667, 0.4073], ["Si", 0.8333, 0.5, 0.4073], ["Si", 0.0, 0.8333, 0.4073], ["Si", 0.0, 0.3333, 0.4073], ["C", 1.0, 0.5, 0.3946], ["C", 0.1667, 0.8333, 0.3946], ["C", 0.0, 0.0, 0.3946], ["C", 0.1667, 0.3333, 0.3946], ["C", 0.3333, 0.6667, 0.3946], ["C", 0.3333, 0.1667, 0.3946], ["C", 0.5, 0.5, 0.3946], ["C", 0.6667, 0.8333, 0.3946], ["C", 0.5, 1.0, 0.3946], ["C", 0.6667, 0.3333, 0.3946], ["C", 0.8333, 0.6667, 0.3946], ["C", 0.8333, 0.1667, 0.3946], ["Si", 1.0, 0.5, 0.3557], ["Si", 0.1667, 0.8333, 0.3557], ["Si", 0.0, 0.0, 0.3557], ["Si", 0.1667, 0.3333, 0.3557], ["Si", 0.3333, 0.6667, 0.3557], ["Si", 0.3333, 0.1667, 0.3557], ["Si", 0.5, 0.5, 0.3557], ["Si", 0.6667, 0.8333, 0.3557], ["Si", 0.5, 1.0, 0.3557], ["Si", 0.6667, 0.3333, 0.3557], ["Si", 0.8333, 0.6667, 0.3557], ["Si", 0.8333, 0.1667, 0.3557], ["C", 0.1667, 0.6667, 0.3427], ["C", 0.3333, 0.0, 0.3427], ["C", 0.1667, 0.1667, 0.3427], ["C", 0.3333, 0.5, 0.3427], ["C", 0.5, 0.8333, 0.3427], ["C", 0.5, 0.3333, 0.3427], ["C", 0.6667, 0.6667, 0.3427], ["C", 0.8333, 0.0, 0.3427], ["C", 0.6667, 0.1667, 0.3427], ["C", 0.8333, 0.5, 0.3427], ["C", 0.0, 0.8333, 0.3427], ["C", 0.0, 0.3333, 0.3427], ["H", 0.1667, 0.6667, 0.3208], ["H", 0.3333, 0.0, 0.3208], ["H", 0.1667, 0.1667, 0.3208], ["H", 0.3333, 0.5, 0.3208], ["H", 0.5, 0.8333, 0.3208], ["H", 0.5, 0.3333, 0.3208], ["H", 0.6667, 0.6667, 0.3208], ["H", 0.8333, 0.0, 0.3208], ["H", 0.6667, 0.1667, 0.3208], ["H", 0.8333, 0.5, 0.3208], ["H", 0.0, 0.8333, 0.3208], ["H", 0.0, 0.3333, 0.3208], ["Si", 0.9903, 0.4887, 1.0], ["Si", 0.1496, 0.819, 0.0004], ["Si", 0.0063, 1.0, 0.002], ["Si", 0.1701, 0.3333, 0.9997], ["Si", 0.3226, 0.6721, 0.9989], ["Si", 0.3352, 0.1697, 0.0013], ["Si", 0.5131, 0.5276, 0.9987], ["Si", 0.6506, 0.8127, 0.001], ["Si", 0.4915, 0.0074, 0.9986], ["Si", 0.6742, 0.3439, 0.9974], ["Si", 0.8309, 0.672, 0.0025], ["Si", 0.8334, 0.1594, 0.9978], ["C", 0.1577, 0.659, 0.0139], ["C", 0.3248, 0.9957, 0.0132], ["C", 0.17, 0.1704, 0.0145], ["C", 0.3342, 0.5077, 0.0105], ["C", 0.4944, 0.8376, 0.0108], ["C", 0.5045, 0.3431, 0.01], ["C", 0.6698, 0.6671, 0.0176], ["C", 0.828, 0.9902, 0.012], ["C", 0.6676, 0.1692, 0.0101], ["C", 0.8339, 0.5037, 0.0134], ["C", 0.9989, 0.834, 0.0149], ["C", 0.9997, 0.3262, 0.0123], ["Si", 0.1648, 0.6649, 0.0519], ["Si", 0.3312, 0.9983, 0.0516], ["Si", 0.1672, 0.1674, 0.0524], ["Si", 0.3334, 0.5014, 0.0508], ["Si", 0.4992, 0.8348, 0.051], ["Si", 0.5017, 0.3365, 0.0505], ["Si", 0.6675, 0.6664, 0.0541], ["Si", 0.8318, 0.9977, 0.0513], ["Si", 0.6673, 0.1673, 0.0504], ["Si", 0.8335, 0.5007, 0.0516], ["Si", 0.0003, 0.8335, 0.0526], ["Si", 1.0, 0.3317, 0.0513], ["C", 0.1667, 0.5, 0.0645], ["C", 0.3333, 0.8333, 0.0645], ["C", 0.1667, 1.0, 0.0645], ["C", 0.3333, 0.3333, 0.0645], ["C", 0.5, 0.6667, 0.0645], ["C", 0.5, 0.1667, 0.0645], ["C", 0.6667, 0.5, 0.0645], ["C", 0.8333, 0.8333, 0.0645], ["C", 0.6667, 1.0, 0.0645], ["C", 0.8333, 0.3333, 0.0645], ["C", 0.0, 0.6667, 0.0645], ["C", 0.0, 0.1667, 0.0645], ["Si", 0.1667, 0.5, 0.1033], ["Si", 0.3333, 0.8333, 0.1033], ["Si", 0.1667, 1.0, 0.1033], ["Si", 0.3333, 0.3333, 0.1033], ["Si", 0.5, 0.6667, 0.1033], ["Si", 0.5, 0.1667, 0.1033], ["Si", 0.6667, 0.5, 0.1033], ["Si", 0.8333, 0.8333, 0.1033], ["Si", 0.6667, 1.0, 0.1033], ["Si", 0.8333, 0.3333, 0.1033], ["Si", 0.0, 0.6667, 0.1033], ["Si", 0.0, 0.1667, 0.1033], ["C", 0.1667, 0.6667, 0.1163], ["C", 0.3333, 0.0, 0.1163], ["C", 0.1667, 0.1667, 0.1163], ["C", 0.3333, 0.5, 0.1163], ["C", 0.5, 0.8333, 0.1163], ["C", 0.5, 0.3333, 0.1163], ["C", 0.6667, 0.6667, 0.1163], ["C", 0.8333, 0.0, 0.1163], ["C", 0.6667, 0.1667, 0.1163], ["C", 0.8333, 0.5, 0.1163], ["C", 0.0, 0.8333, 0.1163], ["C", 0.0, 0.3333, 0.1163], ["Si", 0.1667, 0.6667, 0.155], ["Si", 0.3333, 0.0, 0.155], ["Si", 0.1667, 0.1667, 0.155], ["Si", 0.3333, 0.5, 0.155], ["Si", 0.5, 0.8333, 0.155], ["Si", 0.5, 0.3333, 0.155], ["Si", 0.6667, 0.6667, 0.155], ["Si", 0.8333, 0.0, 0.155], ["Si", 0.6667, 0.1667, 0.155], ["Si", 0.8333, 0.5, 0.155], ["Si", 0.0, 0.8333, 0.155], ["Si", 0.0, 0.3333, 0.155], ["C", 1.0, 0.5, 0.1678], ["C", 0.1667, 0.8333, 0.1678], ["C", 0.0, 0.0, 0.1678], ["C", 0.1667, 0.3333, 0.1678], ["C", 0.3333, 0.6667, 0.1678], ["C", 0.3333, 0.1667, 0.1678], ["C", 0.5, 0.5, 0.1678], ["C", 0.6667, 0.8333, 0.1678], ["C", 0.5, 1.0, 0.1678], ["C", 0.6667, 0.3333, 0.1678], ["C", 0.8333, 0.6667, 0.1678], ["C", 0.8333, 0.1667, 0.1678], ["Si", 1.0, 0.5, 0.2067], ["Si", 0.1667, 0.8333, 0.2067], ["Si", 0.0, 0.0, 0.2067], ["Si", 0.1667, 0.3333, 0.2067], ["Si", 0.3333, 0.6667, 0.2067], ["Si", 0.3333, 0.1667, 0.2067], ["Si", 0.5, 0.5, 0.2067], ["Si", 0.6667, 0.8333, 0.2067], ["Si", 0.5, 1.0, 0.2067], ["Si", 0.6667, 0.3333, 0.2067], ["Si", 0.8333, 0.6667, 0.2067], ["Si", 0.8333, 0.1667, 0.2067], ["C", 0.1667, 0.6667, 0.2196], ["C", 0.3333, 0.0, 0.2196], ["C", 0.1667, 0.1667, 0.2196], ["C", 0.3333, 0.5, 0.2196], ["C", 0.5, 0.8333, 0.2196], ["C", 0.5, 0.3333, 0.2196], ["C", 0.6667, 0.6667, 0.2196], ["C", 0.8333, 0.0, 0.2196], ["C", 0.6667, 0.1667, 0.2196], ["C", 0.8333, 0.5, 0.2196], ["C", 0.0, 0.8333, 0.2196], ["C", 0.0, 0.3333, 0.2196], ["H", 0.1667, 0.6667, 0.2416], ["H", 0.3333, 0.0, 0.2416], ["H", 0.1667, 0.1667, 0.2416], ["H", 0.3333, 0.5, 0.2416], ["H", 0.5, 0.8333, 0.2416], ["H", 0.5, 0.3333, 0.2416], ["H", 0.6667, 0.6667, 0.2416], ["H", 0.8333, 0.0, 0.2416], ["H", 0.6667, 0.1667, 0.2416], ["H", 0.8333, 0.5, 0.2416], ["H", 0.0, 0.8333, 0.2416], ["H", 0.0, 0.3333, 0.2416], ["N", 0.1665, 0.3663, 0.5944], ["N", 0.6557, 0.4371, 0.7019], ["B", 0.1212, 0.3228, 0.6864], ["N", 0.3075, 0.1481, 0.9661], ["N", 0.6053, 0.3974, 0.8016], ["N", 0.5395, 0.1826, 0.6785], ["B", 0.0251, 0.3454, 0.595], ["B", 0.0453, 0.7419, 0.7498], ["O", 0.0713, 0.3477, 0.8683], ["B", 0.1831, 0.3885, 0.9427], ["Si", 0.2722, 0.8198, 0.7084], ["B", 0.746, 0.5228, 0.8051], ["N", 0.6774, 0.4061, 0.7531], ["N", 0.1217, 0.5709, 0.827], ["N", 0.4168, 0.4713, 0.8164], ["O", 0.9588, 0.4436, 0.9678], ["O", 0.0574, 0.2029, 0.6699], ["B", 0.5009, 0.0503, 0.6909], ["N", 0.4421, 0.2001, 0.7706], ["B", 0.7576, 0.7659, 0.8174], ["O", 0.8289, 0.6498, 0.5952], ["Si", 0.0397, 0.4729, 0.8584], ["N", 0.2019, 0.011, 0.7896], ["B", 0.753, 0.2524, 0.8483], ["N", 0.095, 0.7555, 0.9662], ["N", 0.8684, 0.5317, 0.7904], ["B", 0.2029, 0.9348, 0.6602], ["N", 0.9, 0.1978, 0.5934], ["N", 0.3887, 0.7536, 0.8104], ["O", 0.2929, 0.692, 0.9661], ["B", 0.7207, 0.8859, 0.6204], ["B", 0.8868, 0.5365, 0.6651], ["B", 0.0593, 0.8985, 0.6139], ["B", 0.7425, 0.0153, 0.9431], ["O", 0.7777, 0.1181, 0.676], ["N", 0.557, 0.7977, 0.8976], ["N", 0.8312, 0.7075, 0.9675], ["N", 0.8067, 0.3802, 0.6753], ["O", 0.8052, 0.0347, 0.6312], ["B", 0.107, 0.2514, 0.8576], ["B", 0.2691, 0.3454, 0.815], ["B", 0.8302, 0.5014, 0.7599], ["N", 0.2015, 0.7184, 0.9225], ["N", 0.1872, 0.7707, 0.7404], ["B", 0.4462, 0.1704, 0.6551], ["N", 0.4617, 0.2972, 0.6407], ["O", 0.7907, 0.1593, 0.8618], ["N", 0.6799, 0.554, 0.6353], ["B", 0.1231, 0.7209, 0.8957], ["O", 0.7015, 0.3716, 0.9647], ["N", 0.0845, 0.5795, 0.886], ["N", 0.6783, 0.0471, 0.9214], ["O", 0.1684, 0.2968, 0.7943], ["O", 0.8961, 0.5724, 0.9368], ["Si", 0.8207, 0.998, 0.8126], ["B", 0.6657, 0.3339, 0.6865], ["B", 0.2577, 0.6643, 0.8189], ["N", 0.8925, 0.2948, 0.6378], ["O", 0.6084, 0.2061, 0.8983], ["B", 0.2209, 0.0036, 0.8192], ["N", 0.4401, 0.4353, 0.598], ["B", 0.8555, 0.0952, 0.8489], ["N", 0.5799, 0.6743, 0.9721], ["B", 0.8623, 0.174, 0.6205], ["B", 0.3733, 0.4619, 0.8468], ["N", 0.8453, 0.1187, 0.9633], ["N", 0.1413, 0.9717, 0.8443], ["N", 0.3398, 0.0231, 0.6455], ["B", 0.3531, 0.0531, 0.9539], ["B", 0.4832, 0.0865, 0.8903], ["O", 0.0443, 0.3597, 0.7047], ["B", 0.5476, 0.4479, 0.6486], ["O", 0.8954, 0.6666, 0.6756], ["N", 0.4514, 0.923, 0.7023], ["B", 0.7029, 0.1957, 0.9173], ["N", 0.7035, 0.6161, 0.8193], ["N", 0.9537, 0.587, 0.7425], ["N", 0.6365, 0.8499, 0.5965], ["O", 0.9193, 0.1096, 0.7882], ["N", 0.4285, 0.5643, 0.8668], ["B", 0.177, 0.1576, 0.9623], ["N", 0.0691, 0.8745, 0.6454], ["B", 0.9578, 0.8079, 0.6666], ["B", 0.2909, 0.8887, 0.9115], ["B", 0.7232, 0.7465, 0.9591], ["O", 0.2849, 0.9869, 0.9306], ["Si", 0.338, 0.9966, 0.6104], ["B", 0.5559, 0.4913, 0.8129], ["N", 0.1799, 0.4647, 0.9228], ["N", 0.7718, 0.8937, 0.948], ["N", 0.2326, 0.0498, 0.7392], ["B", 0.3582, 0.1065, 0.7917], ["B", 0.1445, 0.969, 0.7628], ["O", 0.6796, 0.3922, 0.5974], ["N", 0.2623, 0.4538, 0.6872], ["N", 0.3736, 0.1646, 0.5965], ["B", 0.0499, 0.081, 0.6814], ["N", 0.9783, 0.9523, 0.6008], ["B", 0.902, 0.0185, 0.9589], ["N", 0.3797, 0.0803, 0.8193], ["N", 0.0361, 0.0305, 0.9663], ["O", 0.9579, 0.553, 0.6409], ["O", 0.6167, 0.2091, 0.8409], ["B", 0.1931, 0.7172, 0.9527], ["O", 0.4461, 0.2828, 0.7258], ["O", 0.2962, 0.5058, 0.6403], ["B", 0.9455, 0.4413, 0.6252], ["N", 0.9931, 0.0993, 0.8552], ["O", 0.1667, 0.1162, 0.6971], ["B", 0.839, 0.4246, 0.9487], ["B", 0.4255, 0.2977, 0.6113], ["B", 0.5757, 0.3304, 0.7756], ["O", 0.0116, 0.8411, 0.7587], ["N", 0.3684, 0.6708, 0.5959], ["B", 0.8279, 0.2609, 0.6646], ["B", 0.0893, 0.6296, 0.7281], ["B", 0.371, 0.1773, 0.7446], ["Si", 0.9552, 0.464, 0.8091], ["N", 0.39, 0.0872, 0.8685], ["B", 0.0243, 0.2537, 0.7909], ["N", 0.4633, 0.9488, 0.5977], ["Si", 0.3251, 0.5007, 0.6079], ["B", 0.4837, 0.8208, 0.5997], ["B", 0.635, 0.6539, 0.6485], ["N", 0.1821, 0.8647, 0.8878], ["O", 0.9798, 0.3538, 0.7897], ["N", 0.1685, 0.8723, 0.5988], ["N", 0.2442, 0.314, 0.8439], ["N", 0.6856, 0.8081, 0.6463], ["B", 0.5951, 0.3796, 0.7274], ["N", 0.1653, 0.6276, 0.7032], ["N", 0.5112, 0.5441, 0.6637], ["B", 0.5593, 0.9216, 0.9073], ["N", 0.1958, 0.9122, 0.6915], ["N", 0.893, 0.8919, 0.8235], ["N", 0.9951, 0.4642, 0.5975], ["B", 0.5227, 0.7821, 0.8076], ["N", 0.4406, 0.946, 0.9017], ["B", 0.3608, 0.5066, 0.6644], ["B", 0.9435, 0.685, 0.9547], ["B", 0.4676, 0.1337, 0.8429], ["B", 0.2344, 0.9752, 0.8675], ["B", 0.0096, 0.9795, 0.8424], ["B", 0.4911, 0.6787, 0.8827], ["B", 0.167, 0.4988, 0.6992], ["B", 0.7309, 0.5311, 0.6094], ["O", 0.8122, 0.316, 0.9281], ["Si", 0.7952, 0.9755, 0.6643], ["O", 0.4581, 0.0271, 0.9659], ["N", 0.9222, 0.9399, 0.6778], ["N", 0.1868, 0.3041, 0.9638], ["N", 0.8758, 0.3934, 0.8407], ["B", 0.1613, 0.57, 0.9106], ["N", 0.6651, 0.8286, 0.8055], ["B", 0.1952, 0.019, 0.7097]]}, "definitions": "The barrier for holes is the channel's valence edge less the insulator's, and that for electrons is the insulator's conduction edge less the channel's. By our own rule, the glass's valence edge passes over one filled level for every 20 anions, which in oxides usually puts it 0.2 to 0.7 eV under the highest, and with nitrogen can put it further. Its conduction edge passes over up to as many empty levels that are spread over fewer than ten atoms.", "notes_on_the_results": {"why_null": "Most of this design's stacks have no gap, so charge can cross their interfaces and pin the line-up. The mean barriers are left null, as are those of each stack with no gap."}, "run_times": ["r²SCAN and HSE06 on the channel's crystal (8 atoms): 8 s on 16 vCPUs (Intel Xeon).", "melt, quench and vibrations of the glass with PET-MAD, 6 runs (146 atoms): 2,178 to 2,902 s each on 4 vCPUs (AMD EPYC).", "r²SCAN relaxation of the glass in the DFT code, 5 runs (146 atoms): 243 to 672 s each on 16 vCPUs (Intel Xeon).", "levels of the glass in the DFT code, once with HSE06 and twice with dielectric-dependent PBE0, 5 runs (146 atoms): 299 to 509 s each on 16 vCPUs (Intel Xeon).", "r²SCAN relaxation of the glass in the DFT code, with no result: 959 s on 16 vCPUs (Intel Xeon).", "melt and quench of the insulator on the channel with PET-MAD, 10 runs (323 atoms): 762 to 2,171 s each on 16 vCPUs (AMD EPYC, Intel Xeon).", "r²SCAN relaxation of the stack in the DFT code, 10 runs (419 atoms): 166 to 948 s each on 16 vCPUs (Intel Xeon)."]}